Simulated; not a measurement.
{"formula": "Co6OF11", "space_group": "Amm2", "property": "effective masses", "method": {"name": "r²SCAN+U without spin–orbit coupling or phonons, as the bare bands' conductivity masses, averaged over each edge's carriers at 300 K", "program": "The DFT code and BoltzTraP2 26.3.1"}, "notes": ["A carrier's mass is the harmonic mean over directions.", "The distance to the next band is the least at one k-point, among the states within 0.1 eV of the edge.", "A density-of-states mass is that of one band with both spins which would hold as many carriers.", "The moments are held in their order, which a real crystal may have lost at 300 K. Another order, even of nearly the same energy, can halve or double a heavy mass.", "Values are capped at 50 mₑ. A heavier mass is only rough, and the interpolation's noise can make it far too light.", "The calculated cell is nearly 3 copies of a smaller one. That folds the bands, so the next band can be the same one, brought from another wavevector.", "These masses can depend strongly on the U, and with the same U two codes differed by a quarter in one of our tests. Real carriers in such a crystal may hop as small polarons, which are left out.", "The remaining notes are on the crystal's structure and ground state.", "In our tests on five chlorides and bromides, the gap in r²SCAN with a U was up to 1.5 eV too narrow. We have tested no fluoride, whose gap may be several eV too narrow.", "r²SCAN+U can choose the wrong magnetic order, or give one to a crystal that really has none."], "caution": "Some of these results are doubtful; see the notes after them.", "structure": {"cell": {"a": 3.171, "b": 19.958, "c": 6.52}, "sites": [["Co", "2a", 0, 0, 0], ["Co", "2b", 0.5, 0, 0.4628], ["Co", "4d", 0, 0.1658, 0.4823], ["Co", "4e", 0.5, 0.1671, 0.9812], ["O", "2a", 0, 0, 0.2681], ["F", "2a", 0, 0, 0.688], ["F", "4d", 0, 0.1649, 0.1768], ["F", "4d", 0, 0.1686, 0.787], ["F", "4e", 0.5, 0.0649, 0.9688], ["F", "4e", 0.5, 0.101, 0.4863], ["F", "4e", 0.5, 0.2317, 0.4816]], "relaxed_in": "r²SCAN+U (U = 2.3 eV on Co)", "starting_structure": "a calculated one from the Alexandria database"}, "values": {"electron_mass_mₑ": 20, "electron_masses_by_direction_mₑ": {"along a": 7.1, "along c": "over 50", "along b": "over 50"}, "electron_density_of_states_mass_mₑ": 10, "effective_density_of_conduction_states_at_300_K_per_cm3": 8.4e+20, "distance_to_the_next_conduction_band_of_its_spin_eV": 0.35, "distance_to_the_conduction_bottom_of_the_other_spin_eV": 2.3, "hole_mass_mₑ": 8.7, "hole_masses_by_direction_mₑ": {"along a": 3.2, "along c": 28, "along b": "over 50"}, "hole_density_of_states_mass_mₑ": 5.8, "effective_density_of_valence_states_at_300_K_per_cm3": 3.5e+20, "distance_to_the_next_valence_band_of_its_spin_eV": 0.12, "distance_to_the_valence_top_of_the_other_spin_eV": 0.15}, "ground_state": {"method": "r²SCAN+U", "program": "dft", "energy_above_hull_meV_per_atom": 27, "magnetic_order": "ferrimagnetic"}, "notes_on_the_results": {"notes": ["Electrons: 7.09 mₑ along a, 82 along c and 10000 along b, with a harmonic mean of 19.6. Their density-of-states mass, that of one band with both spins which would hold as many carriers as all their valleys do, is 10.4 mₑ. At the edge's own wavevector, the next band of its spin lies 0.55 eV higher. Among the states within 0.1 eV of the edge, that vertical distance falls to about 0.35 eV. The other spin's edge lies about 2.30 eV higher.", "Holes: 3.25 mₑ along a, 28.2 along c and 18000 along b, with a harmonic mean of 8.74. Their density-of-states mass, that of one band with both spins which would hold as many carriers as all their valleys do, is 5.82 mₑ. At the edge's own wavevector, the next band of its spin lies 0.22 eV lower. Among the states within 0.1 eV of the edge, that vertical distance falls to about 0.12 eV. The other spin's edge lies about 0.15 eV lower.", "The gap of these bands, 1.22 eV, is well under HSE06's, 2.38, but HSE06 can overstate the gaps of such compounds, so either may be the nearer."], "on_the_method": {"known_error": "We have no test on magnets or on bands as narrow as its electrons' and holes', whose masses depend strongly on the functional and the U, and whose real carriers often hop as small polarons."}}, "run_times": {"this_property": ["r²SCAN+U single point with band energies, 5 runs (18 atoms, 192 k-points, spin-polarised): from 13 s (bands at 2 k-points) to 77 s (bands at 320 k-points) on 16 vCPUs, summing to 4.5 min.", "BoltzTraP2, band interpolation and Boltzmann transport (18 atoms, 12 bands, 225 irreducible k-points): 6 s on 4 vCPUs (AMD EPYC).", "Together these used 72 vCPU-minutes."]}}